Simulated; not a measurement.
{"series": "A vacancy on N's site in cubic BN, at each charge, as a scatterer of heat", "what_changes": "the charge", "about": "These values are gathered from the members' own records, and the series may have further members that aren't given here. A pair of members is compared in the methods that have both. The methods disagree on it if two put it in opposite orders, each by more than any stated margin, and it's otherwise too close to tell if one is within that margin. Signs are counted likewise. A percentage is null where the mean size is within the margin. Agreement between methods doesn't show that they're right.", "quantities": [{"quantity": "the thermal resistivity that 1e20 defects per cm³ add at 300 K, in m K/kW", "methods_and_checks": ["Each value is from VASP's force constants in that method, our T-matrix for one defect, and phono3py's Boltzmann equation, with our own sum over the three lowest branches. HSE06 and PBEsol take part of their force constants from r²SCAN, so the three aren't independent. Scattering by free carriers is left out, and for dopants that give them the measured added resistivity is typically four times r²SCAN's. For other impurities r²SCAN's is typically off by a factor of 1.6, either way. Both missed our pass mark of 1.5. Defects nearly always lower the conductivity, so the tally of signs says little here."], "members": [{"member": "a charge of +3", "r²SCAN": 1.91, "HSE06": 1.95, "PBEsol": 1.94}, {"member": "a charge of +1", "r²SCAN": 1.41, "HSE06": 1.31, "PBEsol": 1.34}], "agreement": {"all methods": {"on_each_member's_sign": {"agree": 2, "disagree": 0}, "on_each_pair's_order": {"agree": 1, "disagree": 0}}, "HSE06 against r²SCAN": {"on_each_member's_sign": {"agree": 2, "disagree": 0}, "on_each_pair's_order": {"agree": 1, "disagree": 0}, "mean_difference": -0.03, "mean_absolute_difference_as_percent_of_the_mean_size": 4.2, "mean_absolute_difference_in_changes_between_members_as_percent_of_their_mean_size": 28.0}, "PBEsol against r²SCAN": {"on_each_member's_sign": {"agree": 2, "disagree": 0}, "on_each_pair's_order": {"agree": 1, "disagree": 0}, "mean_difference": -0.02, "mean_absolute_difference_as_percent_of_the_mean_size": 3.0, "mean_absolute_difference_in_changes_between_members_as_percent_of_their_mean_size": 20.0}}}, {"quantity": "the fall in the conductivity, as a mean over directions, at 300 K with 1e20 defects per cm³, in per cent", "methods_and_checks": ["Each value is from VASP's force constants in that method, our T-matrix for one defect, and phono3py's Boltzmann equation, with our own sum over the three lowest branches. HSE06 and PBEsol take part of their force constants from r²SCAN, so the three aren't independent. Scattering by free carriers is left out, and for dopants that give them the measured added resistivity is typically four times r²SCAN's. For other impurities r²SCAN's is typically off by a factor of 1.6, either way. Both missed our pass mark of 1.5. Defects nearly always lower the conductivity, so the tally of signs says little here."], "members": [{"member": "a charge of +3", "r²SCAN": 60.1, "HSE06": 63.1, "PBEsol": 62.1}, {"member": "a charge of +1", "r²SCAN": 52.6, "HSE06": 53.5, "PBEsol": 53.1}], "agreement": {"margin": 1.0, "all methods": {"on_each_member's_sign": {"agree": 2, "disagree": 0}, "on_each_pair's_order": {"agree": 1, "disagree": 0}}, "HSE06 against r²SCAN": {"on_each_member's_sign": {"agree": 2, "disagree": 0}, "on_each_pair's_order": {"agree": 1, "disagree": 0}, "mean_difference": 1.95, "mean_absolute_difference_as_percent_of_the_mean_size": 3.5, "mean_absolute_difference_in_changes_between_members_as_percent_of_their_mean_size": 28.0}, "PBEsol against r²SCAN": {"on_each_member's_sign": {"agree": 2, "disagree": 0}, "on_each_pair's_order": {"agree": 1, "disagree": 0}, "mean_difference": 1.25, "mean_absolute_difference_as_percent_of_the_mean_size": 2.2, "mean_absolute_difference_in_changes_between_members_as_percent_of_their_mean_size": 20.0}}}]}